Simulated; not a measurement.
{"material": "amorphous Si₉₃Sr₇ oxide", "nominal_atomic_percent": {"O": 65.87, "Si": 31.74, "Sr": 2.39}, "how_its_cells_were_made": "The learned potential PET-MAD-S 1.6 cooled 6 melts of about 100 atoms (starting temperature 4100 to 4500 K) at 90 to 99 K/ps, with its pressure corrected to DFT's, to 45% of their starting temperature, and then to 300 K in a few ps. VASP, in r²SCAN+rVV10 without spin, then relaxed each glass's atoms and volume at 0 K. Springs kept the hot anions from pairing. So fast a quench leaves more disorder than a real glass has, and the composition may really crystallise or unmix.", "cells": 6, "density": {"method": "The volume that VASP's r²SCAN+rVV10 gave after the learned potential's quench.", "known_error": "It was 4% from the measured density (root mean square) in 45 oxide glasses and dense films.", "caution": "Some of these results are doubtful; see the notes after them.", "g_per_cm3": 2.37, "notes_on_the_results": {"caution": ["In cell 1, 11% of the volume lies over 2.2 Å from any atom, where another cell of this glass has 4%. Such holes can put the density, the conductivity and the dielectric constants far under a dense film's."]}}, "thermal_conductivity": {"method": "Calculated by the harmonic theory of Allen and Feldman, in r²SCAN+rVV10 without spin, by our plane-wave PAW DFT code. That relaxed each cell's atoms again at its volume, to 0.003 eV/Å, and found its force constants by perturbation theory, at 500 eV and Γ. They were interpolated to 4×4×4 wavevectors, with the long-ranged forces of the Born charges. A mode's diffusivity sums its couplings to the others by the heat flux, and we gave that sum's delta function a Gaussian's standard deviation of 1.5 meV, which is four spacings of the lower half of the modes. The modes have Bose–Einstein statistics, and the structure is frozen at every temperature. Anharmonicity, the long free paths of sound waves, any electrons' heat and a film's interfaces are left out.", "known_error": "It usually reads low, and it failed its check on films. For about 55 bulk oxide glasses at room temperature, it gave a median 0.8 of the measured value, and 0.65 to 1.1 for eight in ten. About a quarter of those were measured as diffusivities, which we multiplied by our own heat capacities. For 19 oxide and nitride films the median was 0.8 too, but that range was 0.5 to 1.6, and it predicted the changes between one laboratory's films no better than assuming none. In–Zn and In–Ga–Zn oxides read 0.45 to 0.75, and no oxide of Hf or Zr could be checked. Other temperatures are nearly unchecked, and the cold values can be much lower still, as Si₃N₄'s was at 100 K.", "numerical_tests": "In tests on three to fourteen oxide cells each, other k-points, a higher cutoff or HSE06 moved the value at 300 K by under 2%. Twice the atoms moved Al₂O₃'s by 2%, and SiO₂'s by −1 ± 8%. VASP's force constants, with our own sum, agreed within 3% in two cells.", "at_300_k_w_per_m_k": 0.859, "its_standard_error_over_the_cells": 0.03, "by_cell_at_300_k_w_per_m_k": {"1": 0.771, "2": 0.803, "3": 0.903, "4": 0.926, "5": 0.834, "6": 0.919}, "thermal_diffusivity_at_300_k_mm2_per_s": 0.521, "by_temperature_w_per_m_k": {"100 K": 0.429, "150 K": 0.595, "200 K": 0.711, "250 K": 0.795, "300 K": 0.859, "400 K": 0.948, "500 K": 1.0, "600 K": 1.04}}, "minimum_thermal_conductivity": {"method": "Cahill and Pohl's formula, for comparison, with the speeds of sound from Voigt's averages of VASP's r²SCAN+rVV10 elastic constants. For those a learned potential proposed how the ions follow a strain.", "known_error": "For about 75 oxides and nitrides, the value at 300 K was a median 1.0 times the measured one, and 0.7 to 1.6 for eight in ten. Such cells' Young's moduli average about a fifth under the measured ones, so the speeds are probably a tenth low.", "longitudinal_and_transverse_speeds_km_per_s": [5.68, 3.35], "at_300_k_w_per_m_k": 0.99, "at_high_temperature_w_per_m_k": 1.1}, "thermodynamics": {"method": "Our harmonic sums over the same r²SCAN+rVV10 modes of our DFT code, at constant volume.", "known_error": "They weren't checked against measurements. They leave out anharmonicity, expansion, the glass transition and the configurational entropy.", "heat_capacity_j_per_g_k": {"100 K": 0.256, "150 K": 0.396, "200 K": 0.513, "250 K": 0.612, "300 K": 0.696, "400 K": 0.824, "500 K": 0.911, "600 K": 0.971}, "vibrational_entropy_at_300_k_j_per_k_and_mole_of_atoms": 14.7, "zero_point_energy_mev_per_atom": 102.0}, "vibrations": {"method": "Our sums over the same harmonic r²SCAN+rVV10 modes and Allen–Feldman diffusivities of our DFT code, with the cells pooled. A participation ratio is 1 where all atoms share a mode's energy equally.", "known_error": "They weren't checked against measurements. In four cells of various glasses, VASP's wavenumbers agreed within about 5 cm⁻¹ (root mean square). So small a cell describes the lowest band poorly, and overstates a localised mode's participation ratio.", "columns": ["per cent of the modes", "their mean diffusivity in mm²/s", "per cent of the conductivity at 300 K", "their mean participation ratio at Γ", "per cent of the infrared intensity at Γ, by the Born charges of every cell"], "by_wavenumber_per_cm": {"0 to 100": [7.0, 0.855, 18.9, 0.34, 0.2], "100 to 200": [11.7, 0.75, 26.8, 0.46, 0.6], "200 to 300": [11.6, 0.607, 20.0, 0.48, 0.9], "300 to 400": [13.2, 0.451, 15.2, 0.49, 3.6], "400 to 500": [12.0, 0.334, 8.9, 0.46, 11.3], "500 to 600": [5.1, 0.257, 2.4, 0.41, 2.3], "600 to 700": [4.8, 0.345, 2.5, 0.37, 2.4], "700 to 800": [6.5, 0.308, 2.4, 0.32, 4.5], "800 to 900": [6.5, 0.165, 1.1, 0.23, 6.4], "900 to 1000": [3.6, 0.055, 0.1, 0.09, 13.9], "1000 to 1100": [8.6, 0.178, 0.8, 0.21, 37.3], "1100 to 1200": [7.2, 0.27, 0.8, 0.23, 13.8], "1200 to 1300": [2.3, 0.232, 0.2, 0.1, 2.8]}}, "dielectric_response": {"method": "Perturbation theory in r²SCAN+rVV10 by our DFT code, on a shifted 2×2×2 mesh, with the ions' part from the harmonic modes at Γ. One soft mode can dominate that part in a cell, so these are medians over every cell.", "known_error": "These weren't themselves checked against measurements. In 356 oxide cells both constants were a median 2% above those of a method in VASP, whose static constant erred by about 25% against measured oxides. That one was 1.6 to 1.8 times too high for five of nine films with much La or Zr, and only 0.4 to 0.6 of the four highest measured constants, those of Nb₂O₅, SrTa₂O₆, LaLuO₃ and a bismuth borate.", "electronic_dielectric_constant": 2.21, "static_dielectric_constant": 4.56, "mean_born_charges_e": {"O": -1.63, "Si": 3.18, "Sr": 2.37}}, "run_times": ["r²SCAN+rVV10 relaxation, perturbation theory with a field and Allen–Feldman sums in our DFT code, 6 runs (99 to 100 atoms): 365 to 970 s each on 16 vCPUs (AMD EPYC)."]}